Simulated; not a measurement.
{"step": "cyclo[C(C)CHCHCHCH]* → cyclo[C(C)CCHCHCH]* + H*", "face": "Ir(211)", "about": "Part of a network of reactions for the thermal atomic layer deposition of Ir on itself. The slab was cut from the crystal at rev-vdW-DF2's lattice (a = 3.859 Å), and is 8.5 Å thick, with its lowest 50% of atoms held. It has (111) terraces three atoms wide, between (100) steps. In rev-vdW-DF2's tests of this slab with Cl, CO and an adatom, a finer k-mesh than the energies' moved an energy of adsorption by up to 0.008 eV (0.4%), a wider cell (where the site was the same) by 0.009 eV (0.5%), and more held layers by 0.02 eV (1.2%), where the percentages are of those energies' mean size.", "method": "Plane-wave PAW DFT in our DFT code. rev-vdW-DF2 made the structures and vibrations, from starts that learned potentials proposed, and r²SCAN+rVV10, optB88-vdW and RPBE are single points on those structures. optB88-vdW is close kin to rev-vdW-DF2, so their agreement shows little, and RPBE has no dispersion, so it binds large fragments too weakly. A star marks what is adsorbed. Each fragment is alone in its cell on a clean face, where a film that grows is crowded and rough. Energies are electronic, with no zero-point energy unless they say so. The slab is Ir72, with its lowest 36 atoms held, in a cell of 1.09 nm² by 25 Å, with a dipole correction. Its k-mesh is 2×2 shifted for structures and 3×3 shifted for energies, which are extrapolated from a Gaussian smearing of 0.2 eV. Each energy had a search for lower electronic states. rev-vdW-DF2's also tested for a magnet, and the other methods have spin only where it found one. Wavenumbers are with the slab held still, so by the reduced mass the stretch of a bond to one of its atoms is too low, by up to about half where that atom is much the lighter. Reactants and products are each at their lowest found, and apart, from runs that aren't among those timed here. Atoms count as bonded within 1.22 times the sum of their covalent radii plus 0.1 Å, and hollows of different stacking aren't told apart.", "search": "The learned potential PET-MAD began 18 scans and 40 guesses with the bonds half made, and refined the lowest, which it also tried at 24 other places. Another learned potential climbed from 32 copies of the lowest tops. DFT tried 3 of the lowest paths, and a lower one may exist. Moves between sites and conformers are taken to be faster than the step. One calculator jumped between all these structures, which is the likely cause of any warning on its trajectory's energy.", "known_errors": ["Against 15 barriers of small molecules on Ru, Rh, Ir and NiAl, derived from measurements (three are those of functionals that match molecular beams, one of them RPBE), the mean absolute error was 0.41 eV (46% of the mean size) in rev-vdW-DF2, 0.50 (55%) in r²SCAN+rVV10, 0.35 (39%) in optB88-vdW and 0.16 (18%) in RPBE. On average rev-vdW-DF2 put the 7 from the gas 0.56 eV (77%) too low, the 5 splittings on the surface 0.29 eV (31%) too low and the 3 recombinations 0.28 eV (22%) too high. In rev-vdW-DF2, 29 differences between them of over 0.2 eV (0.87 on average) were 58% off, and 86% had the right sign. So rev-vdW-DF2 missed our pass mark (0.2 eV and 25%, with differences under 50% off and 85% right in sign). RPBE met it. Trends between faces are barely tested. No measured case had a halogen, a precursor or a large ligand, or was on Mo or a silicide.", "A random 162 steps were searched again on PET-MAD alone, about three times as hard and from another seed. In rev-vdW-DF2 its top was over 0.1 eV lower (about 14% of a typical barrier) in 24, and that much higher in 11. Only 10 of the lower ones were converged saddles that lead to the products, and those were at most 0.5 eV lower.", "As a test of the program alone, VASP made r²SCAN+rVV10 single points on the same structures for 1099 steps of smaller fragments without spin. Its barriers differed from our DFT code's by a mean 0.004 eV (0.6% of their mean size), and by at most 0.03."], "outcome": "The top is a saddle that was converged on DFT's forces, with a negative curvature along its mode. DFT relaxations from its two sides gave the structures before and after it. Those could stop at 0.05 eV/Å, so either may be a shelf and no true minimum.", "top_above_the_reactants_eV": {"rev-vdW-DF2": 0.87, "r²SCAN+rVV10": 0.75, "optB88-vdW": 0.93, "RPBE": 0.92, "range": "0.18 eV, 21% of their mean size (0.18 eV without RPBE)"}, "reaction_energy_eV": {"rev-vdW-DF2": -0.04, "r²SCAN+rVV10": -0.24, "optB88-vdW": 0.0, "RPBE": -0.03, "range": "0.24 eV, of values near zero (0.24 eV without RPBE)", "signs": "too near zero to tell"}, "rates": {"about": "By transition-state theory, at kT/h over the highest in free energy of the top and the two sides, with no tunnelling, diffusion or count of equivalent paths. Where two fragments meet, a constant is per site, and is to be multiplied by both coverages. The adsorbate's atoms vibrate harmonically on a rigid slab, with imaginary modes and those under 50 cm⁻¹ raised to that, which understates the entropy of what is loosely bound.", "°C": [200, 300, 400], "forward": {"rev-vdW-DF2_zero_point_change_to_the_top_eV": -0.12, "rev-vdW-DF2_prefactor_over_the_top_at_300_°C_per_s": "8.0e+12", "log10_rate_constant_per_s": {"rev-vdW-DF2": [4.8, 6.3, 7.3], "r²SCAN+rVV10": [6.1, 7.4, 8.2], "optB88-vdW": [4.2, 5.8, 6.9], "RPBE": [4.4, 5.9, 7.0], "range": [1.9, 1.6, 1.3], "range_without_RPBE": [1.9, 1.6, 1.3]}}, "backward": {"rev-vdW-DF2_zero_point_change_to_the_top_eV": -0.02, "rev-vdW-DF2_prefactor_over_the_top_at_300_°C_per_s": "9.8e+12", "log10_rate_constant_per_s": {"rev-vdW-DF2": [3.4, 5.1, 6.3], "r²SCAN+rVV10": [2.6, 4.5, 5.8], "optB88-vdW": [3.2, 5.0, 6.2], "RPBE": [3.2, 4.9, 6.2], "range": [0.8, 0.6, 0.5], "range_without_RPBE": [0.8, 0.6, 0.5]}}}, "in_rev-vdW-DF2": {"apart": {"cyclo[C(C)CHCHCHCH]*": "C to 3 Ir; C to 1 Ir (×4)", "cyclo[C(C)CCHCHCH]*": "C to 3 Ir; C to 1 Ir (×4); C to 2 Ir", "H*": "H to 2 Ir"}, "along_the_path": {"before": {"eV_against_the_top_on_the_structures_mesh": -0.9, "parting_C9–H10_Å": 1.09, "bonded": "C to 3 Ir; C to 1 Ir (×4)"}, "top": {"eV_against_the_top_on_the_structures_mesh": 0.0, "parting_C9–H10_Å": 1.42, "bonded": "C to 3 Ir; C to 1 Ir (×4); C to 2 Ir; H to 1 Ir"}, "after": {"eV_against_the_top_on_the_structures_mesh": -0.66, "parting_C9–H10_Å": 2.69, "bonded": "C to 3 Ir; C to 1 Ir (×4); C to 2 Ir; H to 2 Ir"}}, "at_the_top": {"bonds_to_the_slab_Å": {"C1–Ir(s)": [1.98, 2.04, 2.08], "C2–Ir(s)": [2.3], "C3–Ir(s)": [2.26], "C5–Ir(s)": [2.24], "C7–Ir(s)": [2.23], "C9–Ir(s)": [2.03, 2.25], "H10–Ir(s)": [1.7]}, "own_bonds_Å": {"C1–C2": 1.45, "C2–C3": 1.45, "C3–C5": 1.44, "C5–C7": 1.43, "C2–C9": 1.47, "C7–C9": 1.45}, "bader_charge_e": -0.42, "bader_charges_e": {"C1": -0.35, "C2": -0.03, "C3": -0.07, "C5": -0.07, "C7": -0.07, "C9": -0.19}, "work_function_eV": {"clean": 5.53, "with_it": 4.48}, "d_band_centre_of_the_bonded_atoms_when_clean_eV": -2.1, "largest_move_of_a_slab_atom_Å": 0.34, "wavenumbers_cm-1": "719i 181 226 258 319 334 417 467 503 546 592 627 772 804 820 843 883 956 1015 1051 1108 1210 1229 1323 1347 1367 1812 3124 3142 3153", "structure_Å": "C1 0.00 0.00 0.15; C2 -0.89 -0.41 1.22; C3 -2.00 0.33 1.78; H4 -2.13 1.41 1.69; C5 -2.88 -0.58 2.45; H6 -3.78 -0.31 2.99; C7 -2.36 -1.91 2.29; H8 -2.79 -2.83 2.68; C9 -1.14 -1.83 1.51; H10 -0.10 -2.77 1.74; Ir(s) -1.29 0.54 -1.40; Ir(s) 0.84 -1.24 -1.23; Ir(s) 1.20 1.40 -0.59; Ir(s) -2.87 -1.11 0.27; Ir(s) -0.46 -3.15 0.13"}}, "run_times": ["a search for a fragment's poses with the learned potential PET-MAD (82 atoms): 591 s on 16 vCPUs (AMD EPYC).", "a search for a step's saddles with the learned potential PET-MAD (82 atoms): 919 s on 16 vCPUs (AMD EPYC).", "rev-vdW-DF2 search for a saddle and its ends in our DFT code, with the learned potential PET-MAD choosing the steps, 2 runs (82 atoms): 1,403 to 2,138 s each on 16 vCPUs (AMD EPYC, Intel Xeon).", "rev-vdW-DF2 relaxation of a slab in our DFT code (72 atoms): 37 s on 16 vCPUs (AMD EPYC).", "rev-vdW-DF2 single point on a slab in our DFT code, with a search for lower electronic states, 3 runs (72 to 82 atoms): 23 to 595 s each on 16 vCPUs (AMD EPYC, Intel Xeon).", "r²SCAN+rVV10 single point on a slab in our DFT code, with a search for lower electronic states, 2 runs (72 to 82 atoms): 120 to 279 s each on 16 vCPUs (AMD EPYC).", "optB88-vdW single point on a slab in our DFT code, with a search for lower electronic states, 2 runs (72 to 82 atoms): 48 to 55 s each on 16 vCPUs (AMD EPYC).", "RPBE single point on a slab in our DFT code, with a search for lower electronic states, 2 runs (72 to 82 atoms): 37 to 68 s each on 16 vCPUs (AMD EPYC, Intel Xeon).", "searches for saddles and their ends with a learned potential, and not DFT (82 atoms): 18 s on one shared H100.", "rev-vdW-DF2 force constants of an adsorbate by finite differences in our DFT code, 2 runs (82 atoms): 717 to 846 s each on 16 vCPUs (Intel Xeon)."]}